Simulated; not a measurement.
{"formula": "SrCe(AsO4)2", "space_group": "I-4", "property": "electric field gradients and quadrupole couplings", "method": {"name": "r²SCAN", "program": "dft", "known_error": "In our tests on 74 crystals, 83 quadrupole couplings of various elements lay typically 10% from the measured ones, and within 25% four times in five, though small ones can be far off."}, "notes": ["The gradients are for atoms at rest. Vzz is the tensor's principal value of largest size. A coupling is the size of eQVzz/h, for the isotope's tabulated quadrupole moment Q (Stone, IAEA, INDC(NDS)-0833, 2021). A site's number counts its element's sites in the structure's order.", "Spin–orbit coupling is left out, which can move the gradients at and beside Ce. In our tests it moved some heavy elements' by next to nothing, and Bi's in Bi₂Se₃ by over half.", "The remaining notes are on the crystal's structure and ground state.", "The gap in r²SCAN is typically 20 to 30% too narrow, by our tests."], "values": {"sites": {"Sr": {"Vzz_1e21_V_per_m2": -1.5, "asymmetry": 0.0, "isotope": "87Sr", "quadrupole_coupling_size_MHz": 11.1, "highest_NQR_line_MHz": 1.85}, "Ce": {"Vzz_1e21_V_per_m2": -2.74, "asymmetry": 0.0}, "As1": {"Vzz_1e21_V_per_m2": 0.54, "asymmetry": 0.0, "Vzz_axis": "along c", "isotope": "75As", "quadrupole_coupling_size_MHz": 4.05, "highest_NQR_line_MHz": 2.02}, "As2": {"Vzz_1e21_V_per_m2": 7.16, "asymmetry": 0.0, "Vzz_axis": "along c", "isotope": "75As", "quadrupole_coupling_size_MHz": 53.9, "highest_NQR_line_MHz": 26.9}, "O1": {"Vzz_1e21_V_per_m2": 13.5, "asymmetry": 0.09, "isotope": "17O", "quadrupole_coupling_size_MHz": 8.34, "highest_NQR_line_MHz": 2.5}, "O2": {"Vzz_1e21_V_per_m2": 13.1, "asymmetry": 0.29, "isotope": "17O", "quadrupole_coupling_size_MHz": 8.1, "highest_NQR_line_MHz": 2.39}}}, "structure": {"cell": {"a": 5.126, "c": 11.577}, "sites": [["Sr", "2a", 0, 0, 0], ["Ce", "2c", 0, 0.5, 0.25], ["As", "2b", 0, 0, 0.5], ["As", "2d", 0, 0.5, 0.75], ["O", "8g", 0.1257, 0.2443, 0.4178], ["O", "8g", 0.1495, 0.7458, 0.8224]], "relaxed_in": "r²SCAN", "starting_structure": "a calculated one from the Alexandria database"}, "ground_state": {"method": "r²SCAN", "program": "dft", "energy_above_hull_meV_per_atom": 0, "magnetic_order": "none"}, "notes_on_the_results": {"notes": ["By Löwdin's projections, As1's p orbital along the axis of Vzz holds 0.66 electrons, and the two across it 0.66 each on average; As2's p orbital along the axis of Vzz holds 0.65 electrons, and the two across it 0.66 each on average. These counts move charge from anions to cations, so they compare only between sites with like neighbours, and to about 0.03 electron. In our tests an imbalance of under 0.2 electron followed the gradient poorly."]}, "run_times": {"this_property": ["r²SCAN single point with electric field gradients (12 atoms, 256 k-points): 16 s on 4 vCPUs (AMD EPYC).", "r²SCAN single point (12 atoms, 256 k-points): 24 s on 4 vCPUs (Intel Xeon).", "Together these used 2.7 vCPU-minutes."]}}